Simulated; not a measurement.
{"formula": "Mo6Fe6C", "space_group": "Fd-3m", "property": "relaxed structure and formation energy", "method": {"name": "r²SCAN", "program": "dft", "known_error": "On magnetic metals in our tests, it missed measured formation enthalpies by 0.08 eV per atom and volumes by 2% on average. Its competing phases and elements may have used any of our builds. Put on one zero, their energies agreed within 0.13 meV per atom in nine of ten, but about one magnetic run in fifty ended in another state."}, "notes": ["A learned potential took the relaxation's first steps, and DFT finished it. No distortion of lower symmetry was looked for, except any that an order of spins or orbitals brings, so the crystal may be unstable against one.", "The hull is built from a list of measured and predicted phases of these elements, in the same method. Most of those were relaxed by a learned potential and then loosely by DFT, which in a few left the potential's cell as it was.", "In our tests the cohesive energies of 22 transition metals missed by 0.4 eV per atom on average, and a compound carries its elements' errors in proportion.", "The states at the Fermi level are averaged over about 0.1 eV.", "A label such as Fe1 counts that element's sites, in the structure's order.", "Our list of phases has no other structure of this formula, so none was compared.", "r²SCAN puts the magnetic metals Cr, Fe and Co too low in energy beside many of their compounds, so one that has been made can seem unstable, most of all where that element is among its competing phases. In our tests, the formation energies of CoSb, Co₂P, Zr₂Co, HfCo₂, FeGe, FeSi and Cr₃Si lay about 0.1 to 0.2 eV per atom above measured ones, but those of Pt's alloys with Cr or Fe (CrPt₃, FePt, FePt₃ and Fe₃Pt) lay about as far below.", "r²SCAN can give a metal moments that are too large, or that the real one lacks, and can choose the wrong order."], "structure": {"origin_choice": 2, "cell": {"a": 11.03}, "sites": [["Mo", "48f", 0.4312, 0.125, 0.125], ["Fe", "16c", 0, 0, 0], ["Fe", "32e", 0.2071, 0.2071, 0.2071], ["C", "8b", 0.375, 0.375, 0.375]], "relaxed_in": "r²SCAN", "before_relaxation": {"source": "a guess, made by putting other elements into another crystal's structure, and relaxing or resizing it with learned potentials", "space_group": "Fd-3m", "origin_choice": 2, "cell": {"a": 11.016}, "sites": [["Mo", "48f", 0.4307, 0.125, 0.125], ["Fe", "16c", 0, 0, 0], ["Fe", "32e", 0.2076, 0.2076, 0.2076], ["C", "8b", 0.375, 0.375, 0.375]]}}, "values": {"formation_energy_eV_per_atom": 0.038, "energy_above_hull_meV_per_atom": 68, "cohesive_energy_eV_per_atom": 5.3, "band_gap_eV": 0.0, "states_at_fermi_level_per_eV_per_atom": 0.72, "unenhanced_sommerfeld_coefficient_mJ_per_K2_per_mol_of_atoms": 1.69, "density_g_per_cm3": 9.13, "volume_Å3_per_atom": 12.9, "magnetic_order": "ferromagnetic", "kind_of_order_is_decided_in_this_method": true, "net_moment_μB_per_formula_unit": 13.74, "dimensions_of_bonding": 3, "is_polar": false, "nearest_neighbours_Å": {"Mo–C": 2.14, "Fe–Fe": 2.38}, "neighbours": {"Mo": "1 C at 2.14 Å, 6 Fe (2 at 2.64, 2 at 2.78 and 2 at 2.79 Å) and 8 Mo (4 at 2.89 and 4 at 3.02 Å)", "Fe1": "6 Fe at 2.38 Å and 6 Mo at 2.79 Å [icosahedron]", "Fe2": "6 Fe (3 at 2.38 and 3 at 2.56 Å) and 6 Mo (3 at 2.64 and 3 at 2.78 Å) [icosahedron]", "C": "6 Mo at 2.14 Å [CMo₆ octahedron]"}, "lowest_mixture_of_other_formulas": [{"formula": "Fe", "share_of_atoms": 0.462}, {"formula": "Mo", "share_of_atoms": 0.308}, {"formula": "Mo2C", "space_group": "Pbcn", "share_of_atoms": 0.231, "formation_energy_eV_per_atom": -0.132, "structure_is_from": "the Materials Project"}], "energy_above_that_mixture_meV_per_atom": 68}, "notes_on_the_results": {"notes": ["The formation energy is relative to bcc Mo, ferromagnetic bcc Fe and graphite.", "The relaxed crystal is itself among the listed phases, one built by analogy with a form of W₆Fe₆C."]}, "run_times": {"relaxation_and_ground_state": ["The learned potential PET-OMat, first guess at the structure, which DFT may not use (26 atoms): 9 s on 4 vCPUs (Intel Xeon).", "r²SCAN single point, 5 runs (26 atoms): from 19 s (5×5×5 k-mesh, light settings) to 62 s (5×5×5 k-mesh, spin-polarised, light settings) on 4 vCPUs (Intel Xeon), summing to 3.1 min.", "r²SCAN single point, 14 runs (spin-polarised): from 8 s (26 atoms, 128 k-points, light settings) to 2.5 min (26 atoms, 7×7×7 k-mesh) on 16 vCPUs, summing to 8.4 min.", "r²SCAN relaxation, 3 runs (26 atoms, 5×5×5 k-mesh, spin-polarised): from 30 s (6 steps) to 2.3 min (7 steps) on 16 vCPUs (Intel Xeon), summing to 4.3 min.", "r²SCAN single point with band energies (26 atoms, 7×7×7 k-mesh, bands at 47 k-points, spin-polarised): 41 s on 16 vCPUs (Intel Xeon).", "Together these used 3.8 vCPU-hours."]}}